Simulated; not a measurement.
{"formula": "NaTbS2", "space_group": "R-3m", "property": "Bader charges", "method": {"name": "r²SCAN, with Bader's analysis of the density", "program": "our DFT code", "known_error": "In our tests on ten compounds of lanthanides with 4f in the core, our DFT code's charge on the lanthanide was 0.03 to 0.08 e higher than VASP's, and no other element's differed by more."}, "notes": ["A Bader charge is not an oxidation state: in a salt it's usually smaller, and in an alloy it also counts how the atoms share the space.", "Our own script averages the atoms' charges, and gives any maximum of the density on a bond between two like atoms of a non-metal or metalloid to those atoms.", "The remaining notes are on the crystal's structure and ground state.", "Tb is calculated as trivalent, with its 4f electrons held in the core, so their moment and levels are left out. Its PAW file is pslibrary's, regenerated with an added f projector that was set by agreement with VASP.", "The gap in r²SCAN is usually too narrow, but the 4f levels that are left out, above all Pr's and Tb's, can really lie inside a wide gap, and make the real one narrower still."], "caution": "The crystal's structure or ground state is in some doubt; see the notes after the results.", "values": {"mean_charges_e": {"Na": 0.87, "Tb": 1.96, "S": -1.41}, "mean_basin_volumes_Å3": {"Na": 9.4, "Tb": 16.0, "S": 33.0}}, "structure": {"cell": {"a": 3.99, "c": 19.867}, "sites": [["Na", "3a", 0, 0, 0], ["Tb", "3b", 0, 0, 0.5], ["S", "6c", 0, 0, 0.2431]], "relaxed_in": "r²SCAN", "starting_structure": "a calculated one from the Materials Project"}, "ground_state": {"method": "r²SCAN", "program": "our DFT code", "energy_above_hull_meV_per_atom": 0, "magnetic_order_without_4f_moments": "none"}, "notes_on_the_results": {"notes": ["The remaining notes are on the crystal's structure and ground state.", "Learned potentials relaxed some other structures of this formula and put them higher, and DFT didn't calculate them, so one may still be lower."]}, "run_times": {"this_property": ["Our DFT code, r²SCAN single point with Bader charges (4 atoms, 500 k-points): 5 s on 4 vCPUs (AMD EPYC)."]}}